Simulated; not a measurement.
{"formula": "Cs3Er2Br9", "space_group": "R-3c", "property": "electric field gradients and quadrupole couplings", "method": {"name": "r²SCAN+rVV10", "program": "our DFT code", "known_error": "In our tests on 74 crystals, 83 quadrupole couplings of various elements lay typically 10% from the measured ones, and within 25% four times in five, though small ones can be far off."}, "notes": ["The gradients are for atoms at rest. Vzz is the tensor's principal value of largest size. A coupling is the size of eQVzz/h, for the isotope's tabulated quadrupole moment Q (Stone, IAEA, INDC(NDS)-0833, 2021). A site's number counts its element's sites in the structure's order.", "Any hyperfine field from the 4f moments of Er is left out.", "The remaining notes are on the crystal's structure and ground state.", "Er is calculated as trivalent, with its 4f electrons held in the core, so their moment and levels are left out. Its PAW file is pslibrary's, regenerated with an added f projector that was set by agreement with VASP.", "The gap in r²SCAN+rVV10 is usually too narrow, but the 4f levels that are left out, above all Pr's and Tb's, can really lie inside a wide gap, and make the real one narrower still."], "caution": "The crystal's structure or ground state is in some doubt; see the notes after the results.", "structure": {"cell": {"a": 13.442, "c": 19.081}, "sites": [["Cs", "18e", 0.3384, 0, 0.25], ["Er", "12c", 0, 0, 0.1501], ["Br", "18e", 0.8413, 0, 0.25], ["Br", "36f", 0.0058, 0.1786, 0.415]], "relaxed_in": "r²SCAN+rVV10", "starting_structure": "a measured one from the Crystallography Open Database"}, "values": {"sites": {"Cs": {"Vzz_1e21_V_per_m2": -1.45, "asymmetry": 0.47, "isotope": "133Cs", "quadrupole_coupling_size_MHz": 0.121, "highest_NQR_line_MHz": 0.025}, "Er": {"Vzz_1e21_V_per_m2": null}, "Br1": {"Vzz_1e21_V_per_m2": -9.92, "asymmetry": 0.2, "Vzz_axis": "at right angles to c", "isotope": "79Br", "quadrupole_coupling_size_MHz": 74.1, "highest_NQR_line_MHz": 37.3}, "Br2": {"Vzz_1e21_V_per_m2": 6.85, "asymmetry": 0.55, "Vzz_axis": "towards a neighbouring Er", "isotope": "79Br", "quadrupole_coupling_size_MHz": 51.2, "highest_NQR_line_MHz": 26.8}}}, "ground_state": {"method": "r²SCAN+rVV10", "program": "our DFT code", "energy_above_hull_meV_per_atom": 0, "magnetic_order_without_4f_moments": "none"}, "notes_on_the_results": {"notes": ["In 10²¹ V/m², Vzz comes out as +4.45 (asymmetry 0.00) at Er. That isn't given as a value, since the 4f electrons are frozen as a round shell, which leaves out their own gradient.", "By Löwdin's projections, Br1's p orbital along the axis of Vzz holds 1.84 electrons, and the two across it 1.77 each on average; Br2's p orbital along the axis of Vzz holds 1.75 electrons, and the two across it 1.82 each on average. These counts move charge from anions to cations, so they compare only between sites with like neighbours, and to about 0.03 electron. In our tests an imbalance of under 0.2 electron followed the gradient poorly.", "The remaining notes are on the crystal's structure and ground state.", "Learned potentials relaxed some other structures of this formula and put them higher, and DFT didn't calculate them, so one may still be lower."]}, "run_times": {"this_property": ["Our DFT code, r²SCAN+rVV10 single point with electric field gradients (28 atoms, 50 k-points): 20 s on 16 vCPUs (AMD EPYC).", "Our DFT code, r²SCAN+rVV10 single point (28 atoms, 50 k-points): 28 s on 16 vCPUs (AMD EPYC).", "Together these used 13 vCPU-minutes."]}}